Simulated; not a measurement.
{"formula": "AlTaVO6", "space_group": "P4_2nm", "property": "Bader charges", "method": {"name": "r²SCAN+U (U = 1 eV on V), with Bader's analysis of the density", "program": "our DFT code", "known_error": "In our tests on over 100 crystals, our DFT code's and VASP's mean charges of an element differed by 0.01 e in the median, and by about 0.3 e at most, in perchlorates, where our DFT code's match a calculation with all the electrons."}, "notes": ["A Bader charge is not an oxidation state: in a salt it's usually smaller, and in an alloy it also counts how the atoms share the space.", "Our own script averages the atoms' charges, and gives any maximum of the density on a bond between two like atoms of a non-metal or metalloid to those atoms.", "The values leave out spin–orbit coupling.", "The remaining notes are on the crystal's structure and ground state.", "r²SCAN+U can choose the wrong magnetic order, or give one to a crystal that really has none.", "A U can give moments to a compound with one d electron that really has none, as it does the metal SrVO₃, and VO₂, whose ions really pair."], "structure": {"cell": {"a": 4.528, "c": 8.878}, "sites": [["Al", "2a", 0, 0, 0], ["Ta", "2a", 0, 0, 0.3383], ["V", "2a", 0, 0, 0.67], ["O", "4c", 0.1907, 0.1907, 0.8363], ["O", "4c", 0.2019, 0.2019, 0.1619], ["O", "4c", 0.2039, 0.2039, 0.4996]], "relaxed_in": "r²SCAN+U (U = 1 eV on V)", "starting_structure": "a calculated one from the Alexandria database"}, "values": {"mean_charges_e": {"Al": 2.6, "Ta": 3.06, "V": 2.26, "O": -1.32}, "mean_basin_volumes_Å3": {"Al": 3.2, "Ta": 8.8, "V": 6.9, "O": 12.0}}, "ground_state": {"method": "r²SCAN+U", "program": "our DFT code", "energy_above_hull_meV_per_atom": 24, "magnetic_order": "antiferromagnetic"}, "run_times": {"this_property": ["Our DFT code, r²SCAN+U single point with Bader charges (18 atoms, 192 k-points, spin-polarised): 27 s on 16 vCPUs (AMD EPYC)."]}}